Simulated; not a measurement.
{"formula": "TlBBr3", "space_group": "P2_1/c", "property": "orbital make-up of the electronic states", "method": {"name": "r²SCAN+rVV10, with Löwdin's projections of the states", "program": "our DFT code", "known_error": "In our tests on 61 crystals, our DFT code and VASP agreed within 0.05 eV on a centre and 1 point on a share nine times in ten, but another choice of orbitals often changes a share by 10 to 60% of itself, and typically moves a centre by 0.1 eV, or by 0.3 for an early metal's d and 0.7 for a metal's p."}, "notes": ["Our DFT code projects the states on free atoms' orbitals, made orthogonal by Löwdin's method, and our own script averages over energy, so counts and shares are approximate.", "A shell's centre is the mean energy of the middle 80% of its filled states, over all its element's atoms, and its marks are the means around their 10% and 90% points. Its count includes its share of the bonds, so a formally empty shell has one too.", "Energies are from the valence-band top, and states are counted down to −17 eV. A shell may have gaps between its marks, so its centre is a mean and needn't be a level. Weight in a distant band can pull a mark far out, and the centre too.", "The shares of the highest filled and the lowest empty state are means over any states that are degenerate with them. Those within 0.3 eV can differ, since a flatter band nearby can outweigh that state.", "The rest of the states lies in shells that aren't named, such as most elements' outer s, or in no orbital, as between the atoms.", "These states are calculated without spin–orbit coupling, which would split Br 4p and Tl 6p.", "The remaining notes are on the crystal's structure and ground state.", "Without spin–orbit coupling, the gap in r²SCAN+rVV10 of a halide of Tl or Pb is typically about 10% too narrow.", "With spin–orbit coupling a gap in r²SCAN+rVV10 is usually too narrow, so it needn't be nearer the real one than the gap without."], "structure": {"cell": {"a": 6.966, "b": 7.411, "c": 12.504, "beta": 123.06}, "sites": [["Tl", "4e", 0.2237, 0.061, 0.253], ["B", "4e", 0.0668, 0.5931, 0.0446], ["Br", "4e", 0.1681, 0.218, 0.9757], ["Br", "4e", 0.2677, 0.7148, 0.9914], ["Br", "4e", 0.2742, 0.5329, 0.2362]], "relaxed_in": "r²SCAN+rVV10", "starting_structure": "a calculated one from the Alexandria database"}, "values": {"filled_shells": {"Tl 6s": {"electrons_per_atom": 2.0, "centre_eV": -3.51, "lower_mark_eV": -4.8, "upper_mark_eV": -0.7}, "Tl 6p": {"electrons_per_atom": 0.8, "centre_eV": null, "lower_mark_eV": null, "upper_mark_eV": -1.1}, "B 2p": {"electrons_per_atom": 2.2, "centre_eV": null, "lower_mark_eV": null, "upper_mark_eV": -1.0}, "Br 4p": {"electrons_per_atom": 5.2, "centre_eV": -2.09, "lower_mark_eV": -4.9, "upper_mark_eV": -0.6}}, "shares_within_0.3_eV_of_the_valence_band_top_percent": {"Br 4p": 67, "B 2p": 19, "Tl 6s": 6, "Tl 6p": 2, "the rest": 6}, "shares_within_0.3_eV_of_the_conduction_band_bottom_percent": {"Tl 6p": 79, "Br 4p": 6, "B 2p": 1, "the rest": 13}, "shares_of_the_highest_filled_state_percent": {"Br 4p": 66, "B 2p": 20, "Tl 6s": 7, "Tl 6p": 1, "the rest": 6}, "shares_of_the_lowest_empty_state_percent": {"Tl 6p": 80, "Br 4p": 5, "B 2p": 1, "the rest": 15}}, "ground_state": {"method": "r²SCAN+rVV10", "program": "our DFT code", "energy_above_hull_meV_per_atom": 20, "magnetic_order": "none"}, "notes_on_the_results": {"notes": ["Part of Tl 6p lies far down, among the s bands, which pull its lower mark down to −15.0 eV, and can pull its centre too, which comes out at −4.24 eV, so neither is given as a value.", "Part of B 2p lies far down, among the s bands, which pull its lower mark down to −14.5 eV, and can pull its centre too, which comes out at −5.37 eV, so neither is given as a value."]}, "run_times": {"this_property": ["Our DFT code, r²SCAN+rVV10 single point with density of states (20 atoms, 48 k-points, 384-point k-mesh for the density of states): 29 s on 16 vCPUs (AMD EPYC)."]}}